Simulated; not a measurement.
{"formula": "Rh2Sn", "space_group": "Pnma", "property": "relaxed structure and formation energy", "method": {"name": "r²SCAN", "program": "dft", "known_error": "On alloys and other crystals with few anions or none in our tests, it missed measured formation enthalpies by 0.05 eV per atom and volumes by 1.5% on average."}, "notes": ["A learned potential took the relaxation's first steps, and DFT finished it. No distortion of lower symmetry was looked for, except any that an order of spins or orbitals brings, so the crystal may be unstable against one.", "The values with spin–orbit coupling rest on a further run, with no atom moved and the spins started along c. All the others leave it out.", "The hull is built from a list of measured and predicted phases of these elements, in the same method. Most of those were relaxed by a learned potential and then loosely by DFT, which in a few left the potential's cell as it was.", "In our tests the cohesive energies of 22 transition metals missed by 0.4 eV per atom on average, and a compound carries its elements' errors in proportion.", "The states at the Fermi level are averaged over about 0.1 eV.", "A label such as Rh1 counts that element's sites, in the structure's order.", "The formation energy is relative to fcc Rh and grey Sn.", "Our list of phases has no other structure of this formula, so none was compared.", "r²SCAN puts grey tin, the reference for Sn, about 0.1 eV per atom too far below white tin, the metal (against the real difference in Mehl et al., arXiv:2010.07168). So a metal's formation energy can be about 0.1 eV too high for each Sn atom, as our fit to measured intermetallics also finds, with a wide scatter. That changes its energy above the hull only where elemental Sn is a competing phase."], "caution": "Some of these results are doubtful; see the notes after them.", "values": {"formation_energy_eV_per_atom": -0.373, "energy_above_hull_meV_per_atom": 0, "cohesive_energy_eV_per_atom": 5.09, "band_gap_eV": 0.0, "states_at_fermi_level_per_eV_per_atom": 0.55, "unenhanced_sommerfeld_coefficient_mJ_per_K2_per_mol_of_atoms": 1.3, "density_g_per_cm3": 11.42, "volume_Å3_per_atom": 15.73, "magnetic_order": "ferromagnetic", "kind_of_order_is_decided_in_this_method": false, "net_moment_μB_per_formula_unit": 0.32, "formation_energy_with_spin_orbit_eV_per_atom": -0.369, "band_gap_with_spin_orbit_eV": 0.0, "states_at_fermi_level_with_spin_orbit_per_eV_per_atom": 0.58, "dimensions_of_bonding": 3, "is_polar": false, "nearest_neighbours_Å": {"Rh–Sn": 2.64}, "neighbours": {"Rh1": "5 Sn (2 at 2.68, 1 at 2.74 and 2 at 2.93 Å) and 8 Rh at 2.80 to 3.16 Å", "Rh2": "5 Sn at 2.64 to 2.90 Å and 8 Rh at 2.85 to 3.16 Å", "Sn": "10 Rh at 2.64 to 2.93 Å"}, "shortest_distances_of_other_pairs_Å": {"Sn–Sn": 3.41}, "lowest_mixture_of_other_formulas": [{"formula": "Rh5Sn3", "space_group": "Pbam", "share_of_atoms": 0.667, "formation_energy_eV_per_atom": -0.398, "structure_is_by_analogy": true}, {"formula": "Rh3Sn", "space_group": "I4/mmm", "share_of_atoms": 0.333, "formation_energy_eV_per_atom": -0.289, "structure_is_from": "our own calculations"}], "energy_above_that_mixture_meV_per_atom": -12}, "measured": ["Measured at an unlisted temperature: a = 5.520 Å, b = 4.221 Å and c = 8.209 Å (Zeitschrift für Metallkunde 50, 534, 1959; COD 1522864). The relaxed volume is 1.3% smaller. In the measured cell, the relaxed fractional coordinates put every atom within 0.13 Å of its measured place.", "Measured: volume 15.94 Å³/atom (diffraction)."], "structure": {"cell": {"a": 5.544, "b": 4.235, "c": 8.039}, "sites": [["Rh", "4c", 0.0463, 0.25, 0.2245], ["Rh", "4c", 0.1688, 0.25, 0.5694], ["Sn", "4c", 0.1907, 0.25, 0.8988]], "relaxed_in": "r²SCAN", "before_relaxation": {"source": "a measured one from the Crystallography Open Database", "space_group": "Pnma", "cell": {"a": 5.52, "b": 4.221, "c": 8.209}, "sites": [["Rh", "4c", 0.04, 0.25, 0.21], ["Rh", "4c", 0.17, 0.25, 0.57], ["Sn", "4c", 0.21, 0.25, 0.89]]}}, "notes_on_the_results": {"notes": ["The relaxed crystal is itself among the listed phases, one from the Materials Project, and the Materials Project or the COD lists a sample in its space group.", "The magnetic order is undecided, since the lowest states are too close to rank with confidence. DFT often gives a metal weak moments that the real one lacks, so this one's may not be real."]}, "run_times": {"relaxation_and_ground_state": ["r²SCAN single point, 2 runs (12 atoms): 12 s (240 k-points, light settings) and 21 s (48 k-points, spin-polarised) on 4 vCPUs (AMD EPYC).", "r²SCAN single point, 56 runs: from 9 s (12 atoms, 490 k-points) to 2.8 min (12 atoms, 240 k-points, spin-polarised, light settings) on 16 vCPUs, summing to 53 min.", "r²SCAN relaxation (12 atoms, 210 k-points, spin-polarised, 6 steps): 1.8 min on 16 vCPUs (AMD EPYC).", "r²SCAN single point with band energies (12 atoms, 490 k-points, bands at 212 k-points, spin-polarised): 77 s on 16 vCPUs (Intel Xeon).", "r²SCAN single point with density of states (12 atoms, 108 k-points, 864-point k-mesh for the density of states, spin-polarised): 20 s on 16 vCPUs (AMD EPYC).", "r²SCAN+SOC single point with density of states (12 atoms, 108 k-points, 864-point k-mesh for the density of states): 2.8 min on 16 vCPUs (AMD EPYC).", "Together these used 16 vCPU-hours."]}}